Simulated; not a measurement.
{"material": "amorphous Ta₀.₇La₀.₃O₂.₂ on monolayer WSe₂", "family": "amorphous insulators on monolayer channels", "design": {"channel": "WSe2", "host": "Ta", "guest": "La", "share": 0.3, "nitrogen": 0}, "what": "one periodic stack of amorphous Ta₀.₇La₀.₃O₂.₂ and monolayer WSe₂, with two interfaces", "formula": "La11Ta25W12H8O83Se24", "method": "A stack is periodic, with one perfect trigonal prismatic sheet of 12 formula units between the two faces of a film of the insulator. The film was melted and quenched alone by the learned potential PET-MAD, with every mass set to 25 u, and four hydrogens on each face, which extra anions balance (two H₂O in an oxide). Restraints kept it within 21 Å, the anions apart, and each hydrogen on an anion near its face. That potential, with D3's dispersion, laid the sheet on the film and set the stack's height. Then r²SCAN+rVV10 relaxed its atoms for up to about eight steps at Γ, and r²SCAN at one other k-point lined up the sheet and the film's middle by the potentials at their atoms. The insulator's edges are medians over 6 cells of the glass alone, which PET-MAD quenched and r²SCAN relaxed. They are from PBE0 with 1/ε∞ of exact exchange, in one snapshot of PET-MAD's zero-point and 300 K vibrations. The sheet is cut from the 2H crystal, as r²SCAN+rVV10 relaxes that. Its edges are the free sheet's in HSE06, each moved as spin–orbit coupling moves r²SCAN's. The code is our DFT code, but for the crystal, the spin–orbit shifts and the glass's ε∞, which are VASP's.", "check_against_measurements": {"summary": "This method failed its check, against 20 barriers for holes by photoemission on MoS₂ and WS₂ of one or more layers. A change of insulator was 1.31 eV off (root mean square), where 0.5 was allowed and predicting no change gives 1.28. The values were 1.0 eV off, and the worst, one each of TiO₂ and ZnO, 2.5 eV. Three changes of channel on silica were 0.95 eV off, against 0.57. Six conduction edges by internal photoemission were from 0.4 eV too low to 1.4 eV too high. These figures are from before hydrogen was tethered to the anions in the melt. The channel's gap, which the barrier for electrons subtracts, is unchecked, as are the density, the permittivity and the bonds.", "properties": {}}, "caveats": ["The barriers rest on the dipoles of the film's faces, which the potential and the assumed amount of hydrogen set, and the standard errors leave that out. The potential feels no long-range field, and nothing keeps a film unpolarised. So a stack's barriers are for the film's middle, between faces whose own can differ by 2 eV. An insulator that is grown on a sheet may meet it quite differently, and its screening of the sheet's gap isn't included.", "A stack has a gap if r²SCAN gives it over 0.3 eV at its one k-point. The others are averaged in, and the mean is unsound if they are the majority.", "By our own rule, a cell is partly crystallised if its cations' strongest Bragg peak is over half a perfect crystal's. Glassy ones have 0.15 to 0.4 of it, and some lie between.", "The hybrid's gaps of these glasses can miss those of real films by about 2 eV either way. Silica's is 9.9 eV against a measured 8.9 (Afanas'ev and Stesmans, 2000).", "The quick quench leaves defects in some films, such as molecules of water, or silicon with under four anions."], "this_stack": {"electron_barrier_ev": 1.197, "hole_barrier_ev": 2.768, "r2scan_gap_at_one_k_point_ev": 2.301}, "mean_of_all_stacks": {"electron_barrier_ev": 1.087, "hole_barrier_ev": 2.877, "percent_with_a_gap": 100.0}, "partly_crystallised": false, "strongest_bragg_peak_of_the_cations": 0.218, "closest_pair_across_without_hydrogen": {"atoms": "Se–O", "angstrom": 2.95}, "hydrogens_on_no_anion": 0, "oxygens_with_two_or_more_hydrogens": 1, "quench_ps": 13.8, "structure_from_learned_potential": {"lattice_angstrom": [[11.424, 0.0, 0.0], [-5.712, 9.894, 0.0], [0.0, 0.0, 26.059]], "sites_fractional": [["W", 0.1876, 0.6818, 0.0525], ["Se", 0.854, 0.3479, 0.9884], ["Se", 0.8539, 0.3472, 0.1158], ["W", 0.3538, 0.0144, 0.0525], ["Se", 0.0208, 0.6815, 0.9887], ["Se", 0.0205, 0.6812, 0.1164], ["W", 0.1894, 0.1818, 0.0524], ["Se", 0.8546, 0.848, 0.9885], ["Se", 0.8535, 0.8481, 0.1163], ["W", 0.3545, 0.5149, 0.0523], ["Se", 0.0223, 0.1817, 0.9891], ["Se", 0.0228, 0.1832, 0.1149], ["W", 0.5195, 0.8468, 0.052], ["Se", 0.1882, 0.5156, 0.9883], ["Se", 0.1878, 0.515, 0.1162], ["W", 0.5205, 0.3479, 0.0523], ["Se", 0.1874, 0.0142, 0.9887], ["Se", 0.1874, 0.0147, 0.1166], ["W", 0.6872, 0.6812, 0.0523], ["Se", 0.3547, 0.3483, 0.9883], ["Se", 0.3548, 0.3487, 0.1164], ["W", 0.8544, 0.0141, 0.0523], ["Se", 0.5208, 0.6808, 0.9881], ["Se", 0.5208, 0.6816, 0.1162], ["W", 0.6868, 0.1811, 0.052], ["Se", 0.3536, 0.8482, 0.9883], ["Se", 0.3542, 0.848, 0.1164], ["W", 0.854, 0.5147, 0.0524], ["Se", 0.5203, 0.181, 0.9886], ["Se", 0.521, 0.1813, 0.1162], ["W", 0.0206, 0.8479, 0.0526], ["Se", 0.6875, 0.5146, 0.9884], ["Se", 0.6871, 0.5145, 0.1159], ["W", 0.0218, 0.3496, 0.052], ["Se", 0.6882, 0.0138, 0.9887], ["Se", 0.6862, 0.014, 0.1152], ["Ta", 0.8686, 0.8404, 0.3847], ["O", 0.9117, 0.9562, 0.3216], ["O", 0.5396, 0.1653, 0.3941], ["Ta", 0.6328, 0.5239, 0.641], ["Ta", 0.7103, 0.2754, 0.5738], ["O", 0.3428, 0.6031, 0.6917], ["La", 0.4813, 0.3753, 0.5205], ["O", 0.5986, 0.4005, 0.3491], ["O", 0.9479, 0.0768, 0.7243], ["Ta", 0.6312, 0.1635, 0.4548], ["O", 0.4668, 0.2275, 0.8594], ["Ta", 0.512, 0.7598, 0.6731], ["O", 0.718, 0.1367, 0.5307], ["O", 0.0604, 0.5767, 0.4565], ["O", 0.1389, 0.144, 0.4984], ["O", 0.506, 0.1331, 0.773], ["Ta", 0.9395, 0.1067, 0.6415], ["O", 0.3743, 0.2278, 0.4417], ["Ta", 0.3622, 0.5196, 0.3346], ["O", 0.7863, 0.8798, 0.535], ["O", 0.6644, 0.9936, 0.3133], ["O", 0.0993, 0.5634, 0.6581], ["O", 0.7963, 0.6878, 0.5973], ["O", 0.326, 0.8626, 0.3409], ["Ta", 0.1061, 0.2437, 0.7406], ["O", 0.7895, 0.3265, 0.7207], ["O", 0.7774, 0.4016, 0.4389], ["Ta", 0.1325, 0.8261, 0.7367], ["O", 0.7735, 0.6217, 0.7821], ["Ta", 0.7627, 0.0578, 0.8455], ["O", 0.0369, 0.6443, 0.5679], ["O", 0.1243, 0.192, 0.8082], ["Ta", 0.1682, 0.3023, 0.5405], ["O", 0.6825, 0.4292, 0.5775], ["O", 0.8004, 0.1863, 0.4332], ["O", 0.0761, 0.0443, 0.625], ["Ta", 0.195, 0.064, 0.4474], ["O", 0.4546, 0.8836, 0.6552], ["O", 0.7286, 0.5682, 0.2446], ["O", 0.0141, 0.5989, 0.7485], ["O", 0.929, 0.2019, 0.2926], ["O", 0.5354, 0.6909, 0.3323], ["O", 0.1088, 0.8846, 0.7978], ["O", 0.6113, 0.6525, 0.6836], ["O", 0.3397, 0.0339, 0.5644], ["O", 0.5783, 0.7883, 0.6048], ["O", 0.0421, 0.7988, 0.3436], ["La", 0.5174, 0.9404, 0.5654], ["La", 0.6346, 0.0956, 0.7031], ["Ta", 0.0234, 0.4887, 0.5931], ["O", 0.7684, 0.0832, 0.6384], ["O", 0.5268, 0.5455, 0.5863], ["O", 0.1613, 0.4675, 0.5635], ["Ta", 0.1821, 0.5775, 0.7212], ["La", 0.8793, 0.0611, 0.4844], ["O", 0.1328, 0.423, 0.761], ["O", 0.3111, 0.4263, 0.4963], ["O", 0.6242, 0.8786, 0.7231], ["O", 0.9788, 0.8035, 0.6976], ["La", 0.2862, 0.1236, 0.7969], ["Ta", 0.9408, 0.3929, 0.4552], ["O", 0.5756, 0.1586, 0.6176], ["O", 0.5824, 0.241, 0.5095], ["O", 0.9806, 0.4049, 0.3776], ["La", 0.5205, 0.8631, 0.3783], ["Ta", 0.8234, 0.4859, 0.747], ["O", 0.4737, 0.6652, 0.8006], ["O", 0.2407, 0.0621, 0.374], ["O", 0.7496, 0.1373, 0.7876], ["O", 0.892, 0.4074, 0.528], ["O", 0.3873, 0.145, 0.303], ["O", 0.7421, 0.8753, 0.4125], ["O", 0.9222, 0.4622, 0.2824], ["O", 0.8595, 0.3526, 0.621], ["O", 0.7029, 0.8154, 0.2492], ["O", 0.856, 0.0556, 0.2094], ["O", 0.7762, 0.5419, 0.6866], ["Ta", 0.9639, 0.8463, 0.6224], ["O", 0.8739, 0.7044, 0.4247], ["Ta", 0.6298, 0.7143, 0.5441], ["O", 0.2589, 0.7557, 0.7454], ["O", 0.063, 0.2824, 0.6688], ["O", 0.1969, 0.9193, 0.2498], ["La", 0.7942, 0.8258, 0.7427], ["Ta", 0.2128, 0.9233, 0.323], ["O", 0.1985, 0.4744, 0.2977], ["Ta", 0.0093, 0.3821, 0.3101], ["La", 0.2827, 0.6107, 0.4805], ["O", 0.2004, 0.9225, 0.4765], ["O", 0.2932, 0.7787, 0.5397], ["Ta", 0.6398, 0.6474, 0.2795], ["La", 0.8382, 0.5363, 0.3602], ["O", 0.9387, 0.1588, 0.8702], ["Ta", 0.1923, 0.8643, 0.5542], ["O", 0.8437, 0.9021, 0.6517], ["O", 0.7288, 0.8892, 0.8272], ["O", 0.758, 0.6863, 0.3369], ["O", 0.0136, 0.852, 0.5476], ["La", 0.3178, 0.1384, 0.6428], ["O", 0.2549, 0.2321, 0.7215], ["La", 0.8629, 0.6208, 0.5088], ["O", 0.2672, 0.9969, 0.7183], ["O", 0.045, 0.3151, 0.4782], ["O", 0.1491, 0.8595, 0.6264], ["Ta", 0.6052, 0.215, 0.8309], ["O", 0.6495, 0.5961, 0.497], ["O", 0.6345, 0.0979, 0.8782], ["O", 0.7401, 0.3916, 0.8139], ["O", 0.5321, 0.9779, 0.46], ["O", 0.9867, 0.1809, 0.5704], ["O", 0.5053, 0.3552, 0.6612], ["O", 0.0125, 0.9925, 0.4224], ["O", 0.3348, 0.6093, 0.3905], ["Ta", 0.8078, 0.0006, 0.2797], ["O", 0.5086, 0.7433, 0.5064], ["Ta", 0.4412, 0.2523, 0.368], ["O", 0.457, 0.509, 0.2707], ["O", 0.3472, 0.3628, 0.3622], ["O", 0.289, 0.284, 0.5813], ["H", 0.7759, 0.5244, 0.2321], ["H", 0.117, 0.8921, 0.2296], ["H", 0.9181, 0.1482, 0.2007], ["H", 0.4426, 0.1713, 0.2727], ["H", 0.4261, 0.6082, 0.8293], ["H", 0.7432, 0.5973, 0.8169], ["H", 0.5481, 0.7462, 0.8156], ["H", 0.0221, 0.1766, 0.85]]}, "structure_after_r2scan": {"lattice_angstrom": [[11.424, 0.0, 0.0], [-5.712, 9.894, 0.0], [0.0, 0.0, 26.059]], "sites_fractional": [["W", 0.2093, 0.6736, 0.0404], ["Se", 0.8761, 0.3403, 0.9761], ["Se", 0.8749, 0.3389, 0.1046], ["W", 0.3758, 0.0063, 0.0408], ["Se", 0.042, 0.6733, 0.9766], ["Se", 0.0424, 0.6731, 0.1047], ["W", 0.2104, 0.1739, 0.0416], ["Se", 0.8762, 0.8398, 0.9763], ["Se", 0.8755, 0.8401, 0.1052], ["W", 0.3754, 0.5062, 0.0409], ["Se", 0.0454, 0.1739, 0.9774], ["Se", 0.0423, 0.1734, 0.105], ["W", 0.5413, 0.839, 0.0396], ["Se", 0.209, 0.5063, 0.9765], ["Se", 0.2088, 0.5069, 0.1048], ["W", 0.5422, 0.3407, 0.0414], ["Se", 0.2092, 0.0073, 0.9769], ["Se", 0.2092, 0.0058, 0.1052], ["W", 0.7096, 0.6738, 0.0407], ["Se", 0.3758, 0.3397, 0.977], ["Se", 0.3763, 0.3411, 0.1057], ["W", 0.8769, 0.0062, 0.0406], ["Se", 0.542, 0.6716, 0.9762], ["Se", 0.5425, 0.6742, 0.1045], ["W", 0.7089, 0.1735, 0.04], ["Se", 0.3748, 0.8404, 0.9759], ["Se", 0.3764, 0.8395, 0.1045], ["W", 0.8755, 0.5062, 0.0406], ["Se", 0.5413, 0.1749, 0.9775], ["Se", 0.543, 0.1731, 0.1049], ["W", 0.0419, 0.8399, 0.0408], ["Se", 0.7086, 0.5062, 0.9767], ["Se", 0.71, 0.5076, 0.105], ["W", 0.0423, 0.3399, 0.0406], ["Se", 0.7113, 0.0063, 0.9761], ["Se", 0.7073, 0.0053, 0.1033], ["Ta", 0.8773, 0.847, 0.3842], ["O", 0.9075, 0.9663, 0.3222], ["O", 0.55, 0.1903, 0.3962], ["Ta", 0.6324, 0.5308, 0.6421], ["Ta", 0.7123, 0.2809, 0.5776], ["O", 0.3398, 0.6156, 0.6932], ["La", 0.4755, 0.3721, 0.5266], ["O", 0.5856, 0.4161, 0.3479], ["O", 0.9347, 0.0791, 0.7255], ["Ta", 0.63, 0.1727, 0.4581], ["O", 0.4522, 0.222, 0.86], ["Ta", 0.5067, 0.7657, 0.6708], ["O", 0.7191, 0.1429, 0.5339], ["O", 0.0474, 0.5812, 0.4574], ["O", 0.1394, 0.156, 0.5006], ["O", 0.4962, 0.1416, 0.7705], ["Ta", 0.9329, 0.1077, 0.6443], ["O", 0.3766, 0.2395, 0.445], ["Ta", 0.3486, 0.5146, 0.3384], ["O", 0.7738, 0.867, 0.5323], ["O", 0.6488, 0.98, 0.3203], ["O", 0.0969, 0.5782, 0.6627], ["O", 0.8075, 0.6817, 0.6058], ["O", 0.3278, 0.8649, 0.3529], ["Ta", 0.0956, 0.2472, 0.7434], ["O", 0.7957, 0.33, 0.7273], ["O", 0.7656, 0.4016, 0.4471], ["Ta", 0.1191, 0.8237, 0.745], ["O", 0.7789, 0.632, 0.7885], ["Ta", 0.7435, 0.0528, 0.852], ["O", 0.0411, 0.6524, 0.5689], ["O", 0.1038, 0.1881, 0.8107], ["Ta", 0.1661, 0.3092, 0.5464], ["O", 0.6826, 0.4343, 0.5778], ["O", 0.8011, 0.1914, 0.4389], ["O", 0.0737, 0.0494, 0.6314], ["Ta", 0.196, 0.0743, 0.4507], ["O", 0.4529, 0.8939, 0.6561], ["O", 0.7, 0.5544, 0.2437], ["O", 0.0088, 0.6017, 0.7537], ["O", 0.9042, 0.2038, 0.2946], ["O", 0.5357, 0.6672, 0.3461], ["O", 0.0975, 0.8837, 0.806], ["O", 0.6062, 0.6592, 0.6823], ["O", 0.3366, 0.0369, 0.5702], ["O", 0.556, 0.7853, 0.5991], ["O", 0.0493, 0.8239, 0.3501], ["La", 0.5113, 0.9549, 0.5665], ["La", 0.6348, 0.0996, 0.7058], ["Ta", 0.021, 0.4973, 0.5986], ["O", 0.7622, 0.0863, 0.6378], ["O", 0.5308, 0.5562, 0.5859], ["O", 0.1575, 0.4695, 0.572], ["Ta", 0.18, 0.5865, 0.7255], ["La", 0.8821, 0.0634, 0.487], ["O", 0.1318, 0.4291, 0.7635], ["O", 0.3116, 0.4354, 0.5036], ["O", 0.6181, 0.8813, 0.7223], ["O", 0.9702, 0.8038, 0.7028], ["La", 0.2699, 0.1236, 0.8024], ["Ta", 0.9342, 0.3954, 0.4593], ["O", 0.5753, 0.167, 0.6215], ["O", 0.5714, 0.2322, 0.5152], ["O", 0.9629, 0.4028, 0.381], ["La", 0.5211, 0.8475, 0.3899], ["Ta", 0.8174, 0.4856, 0.7533], ["O", 0.4814, 0.6625, 0.7983], ["O", 0.2474, 0.0741, 0.378], ["O", 0.7286, 0.1339, 0.794], ["O", 0.8934, 0.4124, 0.533], ["O", 0.3889, 0.1453, 0.3067], ["O", 0.7506, 0.8815, 0.4142], ["O", 0.9086, 0.4725, 0.2884], ["O", 0.8562, 0.3638, 0.627], ["O", 0.6885, 0.8089, 0.2559], ["O", 0.8254, 0.0509, 0.2109], ["O", 0.7559, 0.5324, 0.6947], ["Ta", 0.9631, 0.8491, 0.6276], ["O", 0.8699, 0.708, 0.4271], ["Ta", 0.6072, 0.713, 0.5374], ["O", 0.2535, 0.7616, 0.7521], ["O", 0.0541, 0.2855, 0.671], ["O", 0.2107, 0.9091, 0.2559], ["La", 0.781, 0.8246, 0.7455], ["Ta", 0.2247, 0.9311, 0.3288], ["O", 0.1814, 0.4721, 0.3033], ["Ta", 0.9921, 0.3843, 0.3128], ["La", 0.2624, 0.6051, 0.4826], ["O", 0.2, 0.9336, 0.4814], ["O", 0.2915, 0.7859, 0.5404], ["Ta", 0.6274, 0.641, 0.2843], ["La", 0.8228, 0.5323, 0.3668], ["O", 0.9214, 0.1638, 0.8735], ["Ta", 0.188, 0.8682, 0.5575], ["O", 0.8356, 0.9025, 0.652], ["O", 0.7154, 0.8895, 0.8299], ["O", 0.7725, 0.6967, 0.3348], ["O", 0.0099, 0.8585, 0.552], ["La", 0.3118, 0.1383, 0.6494], ["O", 0.2457, 0.2364, 0.7261], ["La", 0.8567, 0.6274, 0.5137], ["O", 0.2489, 0.995, 0.7248], ["O", 0.0518, 0.334, 0.4822], ["O", 0.1463, 0.8627, 0.6303], ["Ta", 0.5921, 0.211, 0.8305], ["O", 0.6379, 0.5913, 0.4967], ["O", 0.6082, 0.0897, 0.88], ["O", 0.7286, 0.391, 0.8189], ["O", 0.5258, 0.9876, 0.4609], ["O", 0.982, 0.1778, 0.5721], ["O", 0.4976, 0.36, 0.6572], ["O", 0.0157, 0.0007, 0.4244], ["O", 0.3219, 0.6085, 0.3941], ["Ta", 0.793, 0.0015, 0.2829], ["O", 0.4994, 0.7478, 0.4942], ["Ta", 0.4375, 0.2592, 0.3711], ["O", 0.4373, 0.522, 0.2723], ["O", 0.3289, 0.3555, 0.3645], ["O", 0.2829, 0.2839, 0.5862], ["H", 0.7633, 0.5222, 0.2419], ["H", 0.1292, 0.8646, 0.236], ["H", 0.8875, 0.1425, 0.2009], ["H", 0.445, 0.1688, 0.2766], ["H", 0.4487, 0.5903, 0.8231], ["H", 0.7573, 0.6136, 0.8244], ["H", 0.5441, 0.7436, 0.8174], ["H", 0.0014, 0.1762, 0.8524]]}, "definitions": "The barrier for holes is the channel's valence edge less the insulator's, and that for electrons is the insulator's conduction edge less the channel's. By our own rule, the glass's valence edge passes over one filled level for every 20 anions, which in oxides usually puts it 0.2 to 0.7 eV under the highest, and with nitrogen can put it further. Its conduction edge passes over up to as many empty levels that are spread over fewer than ten atoms.", "run_times": ["r²SCAN and HSE06 on the channel in our DFT code, 2 runs (3 to 12 atoms): 24 to 45 s each on 16 vCPUs (AMD EPYC, Intel Xeon).", "melt, quench and vibrations of the glass with PET-MAD, 6 runs (96 atoms): 793 to 2,011 s each on 4 vCPUs (AMD EPYC, Intel Xeon).", "r²SCAN relaxation of the glass in our DFT code, 6 runs (96 atoms): 142 to 574 s each on 16 vCPUs (AMD EPYC, Intel Xeon).", "levels of the glass in our DFT code, once with HSE06 and twice with dielectric-dependent PBE0, 6 runs (96 atoms): 222 to 411 s each on 16 vCPUs (AMD EPYC, Intel Xeon).", "melt and quench of the film with PET-MAD, 16 runs (127 atoms): 1,519 to 6,025 s each on 4 vCPUs (AMD EPYC).", "relaxation of the sheet on the film with PET-MAD and D3, 16 runs (163 atoms): 320 to 909 s each on 4 vCPUs (AMD EPYC).", "r²SCAN+rVV10 relaxation of the stack in our DFT code, 16 runs (163 atoms): 74 to 170 s each on 16 vCPUs (AMD EPYC, Intel Xeon)."]}